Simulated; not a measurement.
{"formula": "Mg2Si", "space_group": "Fm-3m", "property": "the optical frequencies, with the atoms that move in each", "method": {"name": "lattice dynamics at Γ, starting from the crystal as relaxed in LAK", "program": "VASP 6.6.1", "run_in": "LAK", "as_run": ["VASP calculated the vibrations at Γ from displacements in LAK, for the relaxed crystal."], "in_general": "The harmonic frequencies at the zone centre of the primitive cell are calculated in the ground state's own method and magnetic order, for a metal or an insulator. They leave out the longitudinal shift, anharmonicity and the rest of the zone, so they can't show that a crystal is stable. Against 15 or more crystals' measurements, r²SCAN's and HSE06's highest frequency was typically 2 or 3% off, more if soft. Our DFT code gives the force constants, or VASP the forces on displaced atoms, from which our own scripts take them. The scripts impose the crystal's symmetry and the acoustic sum rule, and find the modes."}, "notes": ["VASP calculated the vibrations at Γ from displacements in LAK, for the relaxed crystal."], "structure": {"cell": {"a": 6.314}, "sites": [["Mg", "8c", 0.25, 0.25, 0.25], ["Si", "4a", 0, 0, 0]], "relaxed_in": "LAK", "starting_structure": "a measured one from the Crystallography Open Database"}, "values": {"lowest_optical_vibration_at_Γ_in_cm⁻¹": 270, "highest_vibration_at_Γ_without_the_longitudinal_shift_in_cm⁻¹": 294}, "notes_on_the_results": {"notes": ["Optical vibrations at Γ in cm⁻¹, each with the element that has the largest share of its kinetic energy: 270 (×3, 100% Mg), 294 (×3, 63% Si). In a polar crystal these are the transverse frequencies.", "Each element's frequency in cm⁻¹, if one of its atoms moved in every primitive cell, all in step, with the other atoms held, as a root mean square over sites and directions: Mg 229 and Si 234. The root mean square of all the frequencies at Γ, with the three acoustic ones as zero, is 230 cm⁻¹."]}, "run_times": {"this_calculation": ["VASP, LAK forces in one displaced cell for Γ phonons, 2 runs (3 atoms, 6×6×6 k-mesh): 16 to 20 s each on 16 vCPUs."]}}